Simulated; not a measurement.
{"formula": "Ti2AlC", "space_group": "P6_3/mmc", "property": "relaxed structure and ground state", "method": {"name": "AM05", "program": "VASP 6.6.1", "in_general": "The crystal is relaxed with density functional theory in VASP, a plane-wave PAW code, using AM05, a GGA functional, with spin. DFT starts from a learned potential's guess (PET-MAD or PET-OMat) where that lies near the starting structure, and from the starting structure too where the guess goes far. A few collinear magnetic orders are tried wherever a moment survives, and the relaxation keeps the starting symmetry unless such an order lowers it. All this is at 0 K, for perfectly ordered crystals, without zero-point energy, spin–orbit coupling, a Hubbard U or long-range dispersion forces. VASP gives the energies, forces and stresses, and our own optimiser moves the atoms and the cell, with the stress corrected for the finite cutoff."}, "structure": {"cell": {"a": 3.032, "c": 13.651}, "sites": [["Ti", "4f", "1/3", "2/3", 0.5832], ["Al", "2c", "1/3", "2/3", 0.25], ["C", "2a", 0, 0, 0]], "relaxed_in": "AM05", "starting_structure": "a calculated one from the Materials Project", "before_relaxation": {"space_group": "P6_3/mmc", "cell": {"a": 3.057, "c": 13.686}, "sites": [["Ti", "4f", "1/3", "2/3", 0.584], ["Al", "2c", "1/3", "2/3", 0.25], ["C", "2a", 0, 0, 0]]}}, "values": {"volume_Å3_per_atom": 13.59, "density_g_per_cm3": 4.12, "band_gap_eV": 0.0, "magnetic_order": "none"}, "notes_on_the_results": {"notes": ["Relaxed Ti₂AlC: space group P6_3/mmc, 8 atoms in the primitive cell, 13.59 Å³ per atom, 4.12 g/cm³", "Neighbours: Ti has 3 C at 2.09 Å, 9 Ti (3 at 2.87 and 6 at 3.03 Å) and 3 Al at 2.87 Å. Al has 6 Ti at 2.87 Å and 6 Al at 3.03 Å [anticuboctahedron]. C has 6 Ti at 2.09 Å [CTi₆ octahedron, angles 87 to 93°].", "Elemental C couldn't be calculated in AM05, so there is no formation energy.", "Magnetism: no moments. No lower state came from starting with parallel spins.", "Band gap (AM05): none, so it is a metal. The density of states at the Fermi level, averaged over about 0.1 eV, is 0.32 per eV per atom."]}, "run_times": {"this_calculation": ["VASP, AM05 single point, 4 runs (8 atoms): from 23 s (363 k-points, light settings) to 55 s (363 k-points, spin-polarised, light settings) on 16 vCPUs, summing to 2.3 min.", "The learned potential PET-OMat, finite-difference Hessian to precondition DFT's relaxation (8 atoms): 8 s on 4 vCPUs (AMD EPYC).", "VASP, AM05 relaxation (8 atoms, 300 k-points, 4 steps): 66 s on 16 vCPUs (Intel Xeon).", "VASP, AM05 single point with band energies (8 atoms, 507 k-points, bands at 114 k-points): 58 s on 16 vCPUs (Intel Xeon).", "Together these used 70 vCPU-minutes."]}}